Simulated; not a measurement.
{"formula": "Ba3PN", "space_group": "Pmc2_1", "property": "Bader charges", "method": {"name": "r²SCAN+rVV10, with Bader's analysis of the density", "program": "our DFT code", "known_error": "In our tests on over 100 crystals, our DFT code's and VASP's mean charges of an element differed by 0.01 e in the median, and by about 0.3 e at most, in perchlorates, where our DFT code's match a calculation with all the electrons."}, "notes": ["A Bader charge is not an oxidation state: in a salt it's usually smaller, and in an alloy it also counts how the atoms share the space.", "Our own script averages the atoms' charges, and gives any maximum of the density on a bond between two like atoms of a non-metal or metalloid to those atoms.", "The remaining notes are on the crystal's structure and ground state.", "The gap in r²SCAN+rVV10 is typically 20 to 30% too narrow, by our tests."], "structure": {"cell": {"a": 5.179, "b": 7.78, "c": 7.654}, "sites": [["Ba", "2a", 0, 0.0741, 0], ["Ba", "2a", 0, 0.4216, 0.396], ["Ba", "2b", 0.5, 0.2279, 0.6892], ["P", "2b", 0.5, 0.1958, 0.2494], ["N", "2a", 0, 0.2879, 0.7473]], "relaxed_in": "r²SCAN+rVV10", "starting_structure": "a calculated one from the Alexandria database"}, "values": {"mean_charges_e": {"Ba": 1.25, "P": -1.91, "N": -1.85}, "mean_basin_volumes_Å3": {"Ba": 29.3, "P": 45.9, "N": 20.5}}, "ground_state": {"method": "r²SCAN+rVV10", "program": "our DFT code", "energy_above_hull_meV_per_atom": 40, "magnetic_order": "none"}, "notes_on_the_results": {"notes": ["The remaining notes are on the crystal's structure and ground state.", "The crystal lies 40 meV per atom above another structure of this formula, one from our own calculations in space group P2_1/c."]}, "run_times": {"this_property": ["Our DFT code, r²SCAN+rVV10 single point with Bader charges (10 atoms, 128 k-points): 37 s on 4 vCPUs (AMD EPYC)."]}}